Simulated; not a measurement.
{"material": "amorphous SiO₂/largely crystalline HfO₂ with an oxide layer of 75% Ho and 25% U", "family": "dipole layers between amorphous silica and largely crystalline hafnia", "design": {"dopant": "U", "codopant": "Ho", "share": 75}, "added_cations_1e14_per_cm2": {"Ho": 5.44, "U": 1.81}, "method": "Learned potentials made this structure. NEP89 quenched the two films, and PET-MAD relaxed them, and then, with every mass set to 25 u, melted the middle of the stack at 5000 K, held it at 3200 K for 4.5 ps, cooled it to 1400 K in 9 ps and then to 100 K, and relaxed it. r²SCAN in our DFT code at 500 eV (PAW, Γ point, dipole correction) then relaxed it for up to 12 steps, towards 0.12 eV/Å. Atoms tagged 0 stayed where the potentials put them, and those tagged 2 moved as one body. The undoped stacks' and crystalline oxides' values were calculated beforehand in our DFT code, with the same PAW files. A threshold shift is the vacuum step of a blank, which is the same stack with a layer of HfO₂, less this stack's. The learned potential is poor for open 4f shells, so it melted Y in place of Ho, and only the DFT relaxation tells the two apart. There Ho is trivalent, with its 4f electrons held in the core, so their levels are left out of the gap.", "check_against_measurements": "This method missed its check: for six elements, differences between mean shifts were 0.32 V off, where 0.25 was allowed and predicting no change gives 0.44. That supports a large change's direction, and not its size. The other quantities are unchecked. No measured shift was compared for Ho. No measured shift was compared for U.", "limits": "There is no silicon channel, gate metal or fixed charge, and the layer was put at the interface by hand. The potentials have no explicit long-range electrostatics. PET-MAD's energies favour large dipoles more than r²SCAN's do, so it probably exaggerates differences between layers. The slab's free faces can set its gap. The melt's height is fixed by an assumed volume for each oxide, which the added thickness mostly repeats.", "note": "This is one small glass. Its step scatters from glass to glass by 0.6 to 1.2 V, depending on the layer, so only the mean of many is a prediction. A state's shares are as our DFT code divides it among the atoms, and another division would give other shares.", "caution": "Some of these results are doubtful; see the notes after them.", "zero_of_the_shifts": "The blank only adds HfO₂ to HfO₂, which should shift nothing, yet its vacuum step lies 0.26 ± 0.05 V from that of the stack with no layer, for an unknown cause. So the zero of these shifts is unsure by about that much, and those from the blank were mostly more negative than the measured ones. This layer's mean shift is negative from the blank and positive from the stack with no layer, so the calculation doesn't show which way it moves a threshold.", "threshold_shift_of_all_cells_V": {"mean": -0.225, "standard_error": 0.073, "cells": 126, "mean_from_the_stack_with_no_layer": 0.042}, "r2SCAN": {"vacuum_step_hafnia_less_silica_eV": -1.462, "slab_gap_eV": 1.865, "highest_filled_state_shares": {"O": 0.94, "Si": 0.03, "Hf": 0.0, "Ho": 0.02, "U": 0.01}, "lowest_empty_state_shares": {"O": 0.09, "Si": 0.0, "Hf": 0.0, "Ho": 0.0, "U": 0.9}, "threshold_shift_V": 0.915, "largest_force_left_eV_per_angstrom": 0.851, "dopants": {"Ho": {"effective_coordination_number": 5.36, "oxygen_bond_angstrom": 2.243, "share_of_its_oxygens_on_Si": 0.5, "share_of_its_oxygens_on_Hf": 0.42}, "U": {"effective_coordination_number": 4.46, "oxygen_bond_angstrom": 2.026, "share_of_its_oxygens_on_Si": 0.36, "share_of_its_oxygens_on_Hf": 0.27}}, "Si_O_Si_bridges": 42, "oxygens_on_one_Si": 12, "O_O_bonds": 0}, "structure_from_the_learned_potentials": {"cell_angstrom": [10.5, 10.5, 30.0], "elements": "O O Si Si O O O O O Si O O O Si Si Si O O Si O Si O O Si O Si O Si O O O O O O O Si Si O Si O Si Si Si O O O Si Si O Si O O O O Si O O Si O O O O O O Si O O O O O Si O Hf O O O O Hf Hf Hf O O O O O Hf O Hf O Hf O O O O Hf Hf O O Hf O O O Hf Hf Hf O O O O Hf O O Hf O O Hf Hf O O O O O O O O Hf O Hf O O O O Hf O O O Hf Hf O Hf O O Hf O O O O Ho U O O O O Ho O O O Ho O O Ho O Ho Ho O U O", "tags": "01011100010100111110101100111011011000000010000101000001101110110101001122121222111121212111222212121112122211222112112212211112111212212221121211111111111111111111111", "positions_angstrom": [[4.548, 9.423, 6.476], [9.914, 3.568, 9.457], [1.286, 8.733, 9.085], [0.801, 2.81, 9.793], [2.818, 10.214, 14.829], [3.292, 0.66, 10.648], [8.358, 1.677, 8.647], [8.595, 7.397, 7.94], [8.01, 4.345, 7.752], [4.43, 6.496, 10.467], [7.079, 8.586, 5.987], [0.912, 1.801, 11.06], [4.397, 6.359, 8.863], [4.321, 5.8, 7.367], [5.708, 8.304, 12.423], [3.844, 8.945, 14.519], [8.805, 8.59, 10.181], [0.624, 5.62, 11.94], [9.524, 5.241, 11.813], [0.946, 1.65, 8.629], [9.348, 7.264, 9.42], [2.76, 8.645, 8.398], [5.872, 1.21, 9.851], [4.551, 4.076, 12.167], [8.089, 6.135, 5.761], [7.242, 4.876, 6.407], [9.022, 10.458, 20.233], [4.332, 1.726, 9.993], [4.514, 9.231, 13.044], [6.336, 0.711, 5.505], [5.166, 7.838, 10.944], [2.834, 6.459, 10.812], [6.229, 2.314, 7.544], [9.475, 3.612, 12.068], [3.0, 4.558, 12.51], [0.662, 1.818, 7.018], [0.393, 9.435, 6.411], [3.767, 2.085, 8.478], [6.037, 2.273, 5.946], [2.039, 2.406, 6.442], [8.977, 3.139, 8.216], [6.831, 1.205, 8.545], [1.803, 0.39, 11.222], [0.237, 0.528, 6.112], [6.647, 10.227, 7.924], [4.456, 2.57, 5.806], [3.451, 2.866, 7.061], [8.635, 9.218, 11.66], [1.895, 8.942, 5.969], [2.025, 5.156, 11.322], [9.952, 2.892, 6.933], [6.951, 3.549, 5.435], [3.434, 4.455, 7.343], [9.718, 8.455, 5.818], [8.378, 7.651, 6.353], [4.418, 2.876, 11.102], [1.837, 4.024, 10.126], [3.227, 8.516, 6.824], [8.983, 0.313, 11.579], [8.745, 5.772, 13.123], [1.341, 0.178, 12.734], [3.613, 6.975, 6.496], [5.374, 3.692, 13.499], [5.171, 5.278, 11.257], [6.135, 9.835, 6.426], [9.021, 5.977, 10.4], [0.512, 7.299, 9.262], [8.397, 6.022, 15.911], [0.296, 9.447, 8.024], [5.799, 5.492, 6.801], [5.343, 3.54, 15.165], [1.3, 9.565, 10.446], [1.313, 0.23, 23.035], [5.147, 8.984, 22.556], [1.014, 0.214, 20.88], [10.444, 0.234, 24.508], [1.268, 7.343, 20.861], [9.15, 1.98, 24.136], [1.312, 7.23, 23.034], [9.15, 8.978, 24.138], [6.786, 5.12, 18.712], [6.043, 2.034, 18.639], [7.756, 0.496, 17.216], [6.088, 0.325, 20.849], [5.193, 7.233, 24.514], [10.203, 6.455, 16.719], [8.004, 0.23, 24.564], [5.614, 5.484, 20.215], [2.424, 1.98, 22.752], [0.002, 5.686, 20.327], [0.816, 1.927, 18.927], [8.491, 2.364, 19.436], [10.445, 7.233, 24.509], [8.004, 3.73, 24.563], [3.897, 8.978, 24.139], [6.561, 7.23, 23.04], [5.004, 8.951, 15.635], [10.397, 5.486, 22.551], [10.266, 8.864, 20.484], [7.672, 1.98, 22.752], [0.697, 3.666, 20.82], [10.006, 8.13, 15.626], [2.035, 0.221, 18.824], [1.312, 3.73, 23.035], [5.168, 8.796, 20.266], [8.004, 7.229, 24.565], [5.193, 0.232, 24.513], [7.673, 5.481, 22.751], [3.315, 9.264, 19.611], [5.038, 2.245, 20.426], [7.675, 8.979, 22.752], [5.193, 3.732, 24.515], [3.896, 5.479, 24.141], [0.43, 5.234, 15.387], [1.87, 5.46, 19.421], [3.897, 1.979, 24.141], [7.481, 3.507, 17.866], [6.348, 7.27, 20.948], [10.398, 8.984, 22.552], [5.146, 5.485, 22.557], [4.328, 6.958, 19.461], [10.444, 3.731, 24.507], [2.752, 3.731, 24.563], [0.154, 2.457, 14.582], [9.77, 0.05, 14.37], [10.14, 1.826, 20.474], [3.505, 0.579, 17.42], [6.562, 0.229, 23.041], [8.217, 2.115, 14.049], [9.22, 7.251, 20.48], [9.55, 8.424, 12.738], [2.752, 0.23, 24.563], [2.401, 7.373, 18.973], [10.397, 1.985, 22.55], [2.426, 8.98, 22.748], [0.875, 8.946, 18.776], [9.149, 5.48, 24.137], [6.561, 3.73, 23.04], [5.146, 1.985, 22.557], [2.263, 3.488, 19.187], [6.379, 3.695, 20.996], [2.751, 7.23, 24.562], [7.421, 0.511, 19.19], [2.424, 5.48, 22.75], [2.608, 3.041, 14.565], [2.431, 3.328, 17.243], [6.794, 3.604, 15.909], [5.556, 0.16, 16.713], [2.6, 1.699, 15.827], [2.789, 7.679, 14.43], [9.86, 5.526, 18.508], [6.118, 9.485, 18.674], [7.088, 9.17, 12.174], [9.573, 1.188, 16.234], [4.839, 1.994, 15.553], [4.461, 4.731, 15.74], [1.878, 6.846, 17.132], [0.809, 8.968, 14.107], [9.146, 3.217, 16.854], [1.1, 0.611, 16.84], [2.595, 5.578, 15.356], [6.12, 7.19, 13.481], [8.107, 7.469, 14.312], [8.931, 4.176, 14.822], [4.114, 4.044, 19.9], [9.793, 1.586, 12.992], [3.2, 1.678, 19.867]]}, "structure_after_r2SCAN": {"cell_angstrom": [10.5, 10.5, 30.0], "elements": "O O Si Si O O O O O Si O O O Si Si Si O O Si O Si O O Si O Si O Si O O O O O O O Si Si O Si O Si Si Si O O O Si Si O Si O O O O Si O O Si O O O O O O Si O O O O O Si O Hf O O O O Hf Hf Hf O O O O O Hf O Hf O Hf O O O O Hf Hf O O Hf O O O Hf Hf Hf O O O O Hf O O Hf O O Hf Hf O O O O O O O O Hf O Hf O O O O Hf O O O Hf Hf O Hf O O Hf O O O O Ho U O O O O Ho O O O Ho O O Ho O Ho Ho O U O", "tags": "01011100010100111110101100111011011000000010000101000001101110110101001122121222111121212111222212121112122211222112112212211112111212212221121211111111111111111111111", "positions_angstrom": [[4.548, 9.423, 6.476], [9.894, 3.541, 9.48], [1.286, 8.733, 9.085], [0.805, 2.817, 9.79], [2.877, 10.309, 14.83], [3.282, 0.697, 10.712], [8.358, 1.677, 8.647], [8.595, 7.397, 7.94], [8.01, 4.345, 7.752], [4.384, 6.597, 10.428], [7.079, 8.586, 5.987], [0.918, 1.824, 11.074], [4.397, 6.359, 8.863], [4.321, 5.8, 7.367], [5.648, 8.369, 12.333], [3.796, 9.032, 14.34], [8.861, 8.605, 10.232], [0.574, 5.689, 11.882], [9.473, 5.338, 11.747], [0.946, 1.65, 8.629], [9.351, 7.296, 9.401], [2.76, 8.645, 8.398], [5.858, 1.215, 9.851], [4.497, 4.173, 12.027], [8.089, 6.135, 5.761], [7.242, 4.876, 6.407], [8.424, 11.035, 19.919], [4.313, 1.731, 9.986], [4.498, 9.38, 12.902], [6.336, 0.711, 5.505], [5.13, 7.953, 10.842], [2.784, 6.561, 10.768], [6.229, 2.314, 7.544], [9.373, 3.739, 12.105], [2.966, 4.656, 12.436], [0.662, 1.818, 7.018], [0.393, 9.435, 6.411], [3.767, 2.085, 8.478], [6.037, 2.273, 5.946], [2.039, 2.406, 6.442], [8.977, 3.139, 8.216], [6.831, 1.205, 8.545], [1.783, 0.392, 11.264], [0.237, 0.528, 6.112], [6.647, 10.227, 7.924], [4.456, 2.57, 5.806], [3.451, 2.866, 7.061], [8.671, 9.256, 11.699], [1.895, 8.942, 5.969], [1.978, 5.242, 11.258], [9.952, 2.892, 6.933], [6.951, 3.549, 5.435], [3.434, 4.455, 7.343], [9.718, 8.455, 5.818], [8.378, 7.651, 6.353], [4.362, 2.986, 10.963], [1.794, 4.077, 10.097], [3.227, 8.516, 6.824], [8.929, 0.372, 11.603], [8.637, 5.966, 12.981], [1.228, 0.119, 12.748], [3.613, 6.975, 6.496], [5.413, 3.774, 13.274], [5.143, 5.392, 11.19], [6.135, 9.835, 6.426], [8.981, 5.984, 10.312], [0.512, 7.299, 9.262], [8.105, 6.054, 15.821], [0.296, 9.447, 8.024], [5.799, 5.492, 6.801], [5.196, 3.643, 14.895], [1.297, 9.597, 10.427], [0.638, 0.752, 22.658], [4.473, 9.506, 22.179], [0.426, 0.728, 20.498], [9.77, 0.755, 24.131], [0.624, 7.772, 20.492], [8.475, 2.501, 23.759], [0.638, 7.752, 22.657], [8.475, 9.5, 23.761], [6.003, 5.678, 18.251], [5.449, 2.543, 18.364], [7.371, 0.8, 16.976], [5.441, 0.836, 20.514], [4.518, 7.754, 24.137], [9.922, 6.533, 16.621], [7.33, 0.751, 24.187], [4.948, 5.998, 19.801], [1.75, 2.502, 22.375], [-0.729, 6.178, 20.019], [0.15, 2.358, 18.442], [7.941, 2.969, 19.068], [9.771, 7.754, 24.132], [7.33, 4.252, 24.186], [3.222, 9.5, 23.762], [5.887, 7.752, 22.663], [4.97, 8.921, 15.444], [9.723, 6.007, 22.174], [9.647, 9.426, 20.095], [6.998, 2.502, 22.375], [0.135, 4.185, 20.438], [9.614, 8.212, 15.654], [1.553, 0.724, 18.486], [0.638, 4.252, 22.658], [4.593, 9.326, 19.96], [7.329, 7.751, 24.188], [4.518, 0.753, 24.136], [6.999, 6.003, 22.374], [2.746, 9.772, 19.275], [4.384, 2.806, 20.019], [7.001, 9.501, 22.375], [4.519, 4.253, 24.137], [3.222, 6.001, 23.763], [0.232, 5.524, 15.183], [0.82, 6.017, 18.628], [3.223, 2.5, 23.764], [7.387, 4.428, 17.523], [5.727, 7.767, 20.577], [9.724, 9.506, 22.175], [4.472, 6.006, 22.18], [3.636, 7.476, 19.196], [9.77, 4.253, 24.13], [2.078, 4.252, 24.186], [0.022, 2.709, 14.482], [9.696, 0.241, 14.452], [9.564, 2.348, 20.078], [3.251, 1.105, 17.2], [5.887, 0.751, 22.664], [8.113, 2.179, 13.975], [8.61, 7.809, 19.968], [9.558, 8.554, 12.853], [2.078, 0.751, 24.186], [1.79, 7.918, 18.639], [9.723, 2.506, 22.173], [1.751, 9.502, 22.371], [0.313, 9.452, 18.442], [8.474, 6.001, 23.76], [5.886, 4.252, 22.663], [4.472, 2.507, 22.179], [1.597, 4.007, 18.7], [5.702, 4.241, 20.62], [2.077, 7.751, 24.185], [6.802, 1.144, 18.86], [1.75, 6.002, 22.373], [2.475, 2.538, 13.837], [1.952, 3.737, 16.829], [6.577, 3.965, 15.64], [5.281, 0.266, 16.378], [2.502, 1.935, 15.504], [2.684, 7.834, 14.191], [8.84, 5.634, 18.351], [5.603, 9.955, 18.398], [7.123, 9.112, 12.219], [9.307, 1.534, 16.228], [4.771, 2.08, 15.226], [3.998, 4.582, 15.33], [1.601, 7.41, 16.729], [0.666, 9.127, 14.373], [8.966, 3.579, 16.548], [0.895, 0.839, 16.513], [2.366, 5.889, 15.223], [5.931, 7.211, 13.385], [7.909, 7.573, 14.197], [8.704, 4.303, 14.516], [3.372, 4.624, 19.5], [9.754, 1.668, 12.982], [2.512, 2.268, 19.489]]}, "notes_on_the_results": {"known_limit": "Where our DFT code holds a lanthanide's 4f shell in the core, it uses pslibrary's PAW files with an added f projector. That projector was set by agreement with VASP, so a repeat in VASP isn't wholly independent. "}, "run_times": ["melt and quench of 2 cells with the learned potential PET-MAD, 64 runs (167 atoms): 2,405 to 5,706 s each on 4 vCPUs (AMD EPYC, Intel Xeon).", "r²SCAN relaxation in our DFT code, 128 runs (167 atoms): 357 to 2,439 s each on 16 vCPUs (AMD EPYC, Intel Xeon).", "HSE06 single point in our DFT code, 4 runs (167 atoms): 671 to 1,507 s each on 16 vCPUs (AMD EPYC, Intel Xeon)."]}